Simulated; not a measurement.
{"subject": "Diffusion of one Ti adatom on Cu(100) under 1.5% of biaxial compression", "series": ["Adatoms on Cu(100) under 1.5% of biaxial compression, in which the adatom changes", "Ti adatoms on Cu(100), under strain, in which the biaxial strain changes"], "substrate": "The cell has Cu₈₀ and one adatom, in 9.92 × 9.92 Å at 90°, and is 22.6 Å high. It was cut from the fcc crystal (a = 3.561 Å in r²SCAN+rVV10), with close-packed rows along x, and its lowest 32 atoms are held. The clean slab was relaxed in each semilocal method, also from one random shake, which found nothing lower by over 0.02 eV. No other reconstruction was tried, whatever the real face does.", "method": {"r²SCAN+rVV10": "Plane-wave PAW in the DFT code, with a cutoff of 450 eV (the middle of a smooth one), 3 × 3 k-points centred on Γ, Gaussian smearing of 0.15 eV extrapolated to zero, and a dipole correction. Spin is collinear, with a free moment. Each site and saddle is converged to 0.03 eV/Å on DFT's own forces, and each saddle's DFT curvature along its path is negative or nearly zero, unless a doubt says otherwise. Forces had an SCF tolerance of 1e-6 eV an atom, which is looser than the default. Each energy had the default, and the program's search for lower electronic states.", "PBEsol": "Converged in the same way at its own lattice constant (+0.1%), with a cutoff of 420 eV. Its points began at r²SCAN+rVV10's, and it had no search of its own for other sites or paths.", "RPBE": "Converged in the same way at its own lattice constant (+3.2%), with a cutoff of 420 eV. Its points began at r²SCAN+rVV10's, and it had no search of its own for other sites or paths.", "search": "The learned potential PET-MAD-S v1.6.0, corrected to this case's 15 r²SCAN+rVV10 points, proposed the structures. From 3 unlike places it found 1 site and traced 1 path between sites, and 2 exchanges with one surface atom, of which DFT followed the lowest if it came within about 0.6 eV of the hops. Every energy here is DFT's, but which sites a saddle joins, and the stability of each point in other directions, rest on that corrected potential. An exchange that DFT didn't follow can still end far below the adatom's lowest site.", "left_out": "The energies have no zero-point or thermal part, and no spin–orbit coupling. The cell is neutral, and the surface has no defects but those named."}, "known_errors": ["No measurement on a strained, capped, alloyed or partly covered metal was compared. Against 87 measured barriers on flat faces, mostly of metals, r²SCAN+rVV10's median error is 26% (0.08 eV), more often too high than too low, which misses our mark of 20%. Between cases that share an adatom or a substrate and differ by over 0.1 eV, it has the right order in 169 of 186 pairs, with a mean error of 47% of the mean difference. The measurements have errors too, and those of different laboratories sometimes differ severalfold. On the 67 that all three have, the median errors are 25% in r²SCAN+rVV10, 26% in PBEsol and 19% in RPBE.", "Against 26 measured adsorption energies of metal atoms, nearly all on metals, r²SCAN+rVV10's median error is 26% (0.53 eV; always guessing the measured median gives 15%), and it binds too strongly in 21. That misses our mark of 10%.", "A harder search from other starts, begun on another potential, was made for 24 random cases of this sort. It changed none of 31 barriers by over 0.03 eV, and 2 more had a value in only one of the searches. Rearranged structures are only met by chance, and it met one over 0.1 eV below the usual search's lowest in 1 of those cases. In one its lowest site was 1.6 eV (20%) higher.", "In 15 random cases on flat metals, two more layers with a finer k-mesh and more vacuum changed barriers by a mean of 0.01 eV (2% of their mean size) and at most 0.03 eV, and adsorption energies by a mean of 0.04 eV (1% or less of their mean size) and at most 0.14 eV. In 1 case the larger cell gave no barrier. In one more the two cells' lowest sites were unlike structures, 2.8 eV apart.", "In 11 random cases on flat metals, a wider cell changed barriers by a mean of 0.01 eV (3% of their mean size) and at most 0.07 eV, and adsorption energies by a mean of 0.04 eV (1% of their mean size) and at most 0.11 eV. In one more the two cells' lowest sites were unlike structures, 1.1 eV apart."], "meanings": "An adsorption energy is from the clean slab and the free atom, and is negative where the atom binds. A barrier for hopping is the highest saddle on the lowest route that was found from the adatom's lowest site to a copy of it, less that site's energy. A structure counts as rearranged, and not as a site, if an atom of the slab has left its place, or if the adatom lies over 2 Å below where it would touch the slab from above (by covalent radii).", "energies_eV": {"barrier for hopping, in the easiest direction": {"r²SCAN+rVV10": 0.361, "PBEsol": 0.529, "RPBE": 0.429}, "adsorption energy": {"r²SCAN+rVV10": -3.46, "PBEsol": -4.13, "RPBE": -3.073}}, "agreement_between_methods": ["The barrier for hopping spans 0.168 eV among these 3 methods, or 38% of their mean size.", "The adsorption energy spans 1.057 eV among these 3 methods, or 30% of their mean size.", "They agree on the sign of each energy that more than one of them gives."], "rates_per_second": {"about": "At 25, 100, 250 and 400 °C, for crossing one copy of that saddle from the site that its barrier counts from, by transition-state theory with no tunnelling or recrossing. Every method takes r²SCAN+rVV10's prefactors, which treat the adatom alone, on a held slab, as a quantum harmonic oscillator. The prefactors haven't been checked against measurements, and an error of 0.1 eV in a barrier changes a rate 49-fold at 25 °C and 5.6-fold at 400 °C.", "hopping, in the easiest direction": {"prefactor": "3.5e12, 3.4e12, 3.4e12, 3.4e12 (from vibrations of 3.5, 3.6 and 5.6 THz at the site, and 3.4 and 6.1 THz across the saddle)", "r²SCAN+rVV10": "2.7e6, 4.6e7, 1.1e9, 6.8e9", "PBEsol": "4.0e3, 2.5e5, 2.8e7, 3.8e8", "RPBE": "1.9e5, 5.5e6, 2.5e8, 2.1e9", "fastest_over_slowest": "6.9e2, 1.9e2, 42, 18"}}, "routes_in_r²SCAN+rVV10": {"barrier for hopping, in the easiest direction": "Routes of this height span the whole plane. On the corrected potential one of them has 1 move, of 2.5 Å, and advances by (0.0, -2.5) Å."}, "sites_and_saddles_in_r²SCAN+rVV10": {"lowest site": {"place": "a fourfold hollow", "nearest_neighbours_A": "2 Cu at 2.52, 2 Cu at 2.54", "height_over_the_clean_slab's_outermost_atom_A": 1.81, "most_displaced_atom_of_the_slab": "Cu, by 0.06 Å", "adatom's_Bader_charge_e": 0.95, "adatom's_Hirshfeld_moment_muB": 1.87, "cell's_moment_muB": 2.38, "change_in_the_work_function_eV": -0.84, "atoms_around_the_adatom_A": "Ti 0.00 0.00 0.00; Cu 1.25 1.25 -1.80; Cu -1.25 -1.25 -1.80; Cu 1.28 -1.28 -1.79; Cu -1.28 1.28 -1.79; Cu 0.00 0.00 -3.59"}, "saddle of the hop": {"energy_over_the_lowest_site_eV": 0.361, "place": "a bridge", "nearest_neighbours_A": "2 Cu at 2.39", "height_over_the_clean_slab's_outermost_atom_A": 1.89, "most_displaced_atom_of_the_slab": "Cu, by 0.13 Å", "adatom's_Bader_charge_e": 0.91, "adatom's_Hirshfeld_moment_muB": 1.97, "cell's_moment_muB": 2.45, "change_in_the_work_function_eV": -0.86, "adatom's_rough_share_of_the_motion_along_the_path": 0.94, "atoms_around_the_adatom_A": "Ti 0.00 0.00 0.00; Cu -1.31 0.00 -2.00; Cu 1.31 0.00 -2.00; Cu -1.23 2.43 -1.83; Cu 1.23 2.43 -1.83; Cu -1.23 -2.43 -1.83; Cu 1.23 -2.43 -1.83; Cu 0.00 1.25 -3.70; Cu 0.00 -1.25 -3.70; Cu -3.72 0.00 -1.89; Cu 3.73 0.00 -1.89"}}, "clean_surface": {"work_function_eV": {"r²SCAN+rVV10": 4.64, "PBEsol": 4.67, "RPBE": 4.32}, "top_layer's_d_band_centre_from_the_Fermi_level_eV": {"r²SCAN+rVV10": {"Cu": -2.54}}}, "free_atom": {"moment_muB": {"r²SCAN+rVV10": 4.0, "PBEsol": 4.0, "RPBE": 3.7}, "note": "Each is that method's lowest state, while the real atom has 2 unpaired electrons (by ASE's table)."}, "run_times": ["r²SCAN+rVV10 relaxation of a bulk metal in the DFT code (1 atoms): 8 s on 8 vCPUs (AMD EPYC).", "r²SCAN+rVV10 relaxation of a clean slab (80 atoms): 369 s on 16 vCPUs (AMD EPYC).", "search for sites and paths on the learned potential PET-MAD-S v1.6.0 (81 atoms): 143 s on 8 vCPUs (Intel Xeon).", "r²SCAN+rVV10 single points that steer the search in the DFT code, 4 runs (81 atoms): 18 to 24 s each on one H100.", "search for sites and paths on the learned potential PET-MAD-S v1.6.0, corrected to the DFT points so far, 2 runs (81 atoms): 186 to 400 s each on 8 vCPUs (AMD EPYC, Intel Xeon).", "r²SCAN+rVV10 points that settle a minimum, and its search for lower states, in the DFT code (81 atoms): 67 s on one H100.", "r²SCAN+rVV10 points that settle a saddle, and its search for lower states, in the DFT code (81 atoms): 83 s on one H100.", "r²SCAN+rVV10 single point of a clean slab, with the search for lower states, in the DFT code (80 atoms): 516 s on 16 vCPUs (AMD EPYC).", "r²SCAN+rVV10 states of a free atom in the DFT code (1 atoms): 146 s on 8 vCPUs (AMD EPYC).", "r²SCAN+rVV10 single points for the adatom's vibrations in the DFT code, 2 runs (81 atoms): 47 to 58 s each on one H100.", "PBEsol relaxation of a bulk metal in the DFT code (1 atoms): 7 s on 8 vCPUs (AMD EPYC).", "PBEsol relaxation of a clean slab, 2 runs (80 atoms): 28 to 242 s each on 16 vCPUs (AMD EPYC).", "PBEsol single point of a clean slab, with the search for lower states, in the DFT code (80 atoms): 342 s on 16 vCPUs (AMD EPYC).", "PBEsol states of a free atom in the DFT code (1 atoms): 24 s on 8 vCPUs (AMD EPYC).", "PBEsol points that settle a minimum, and its search for lower states, in the DFT code (81 atoms): 34 s on one H100.", "PBEsol points that settle a saddle, and its search for lower states, in the DFT code (81 atoms): 49 s on one H100.", "RPBE relaxation of a bulk metal in the DFT code (1 atoms): 6 s on 8 vCPUs (AMD EPYC).", "RPBE relaxation of a clean slab, 2 runs (80 atoms): 22 to 337 s each on 16 vCPUs (AMD EPYC).", "RPBE single point of a clean slab, with the search for lower states, in the DFT code (80 atoms): 310 s on 16 vCPUs (AMD EPYC).", "RPBE states of a free atom in the DFT code (1 atoms): 65 s on 8 vCPUs (AMD EPYC).", "RPBE points that settle a minimum, and its search for lower states, in the DFT code (81 atoms): 36 s on one H100.", "RPBE points that settle a saddle, and its search for lower states, in the DFT code (81 atoms): 52 s on one H100."]}